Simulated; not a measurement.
{"formula": "H3S2", "space_group": "P1", "property": "band gap", "method": {"name": "HSE06, without phonons or spin–orbit coupling, but for the values that name the coupling", "program": "dft", "known_error": "In our tests on crystals of molecules or rare-gas atoms, HSE06's gap was 2 to 4.6 eV narrower than our G₀W₀'s and 3.8 narrower than one measured band gap, though 0.3 above one edge of absorption."}, "notes": ["HSE06's band edges were sought on its k-mesh, at points where the ground state's bands lie at or near their edges, and where its own levels pointed to a narrower gap. So a place that symmetry doesn't fix is usually taken from those bands, and is only rough.", "Coordinates of k are in the reciprocal axes of the conventional cell."], "caution": "The crystal's structure or ground state is in some doubt; see the notes after the results.", "structure": {"cell": {"a": 3.981, "b": 5.351, "c": 7.271, "alpha": 78.53, "beta": 77.27, "gamma": 86.82}, "sites": [["H", "1a", 0, 0, 0], ["H", "1a", -0.3393, 0.3534, 0.6202], ["H", "1a", 0.1437, 0.6819, 0.7154], ["H", "1a", 0.5378, 0.6766, 0.2071], ["H", "1a", 0.6896, 0.8373, 0.7479], ["H", "1a", 0.7204, 0.1923, 0.3938], ["S", "1a", 0.2243, 0.749, 0.2979], ["S", "1a", 0.1733, 0.0901, 0.1141], ["S", "1a", 0.4704, 0.2062, 0.5517], ["S", "1a", 0.8441, 0.6352, 0.8444]], "relaxed_in": "r²SCAN+rVV10", "starting_structure": "a calculated one from the Alexandria database"}, "values": {"band_gap_eV": 4.66, "gap_type": "indirect", "valence_top_at": "zone-boundary point k = (0, 0, 0.5)", "conduction_bottom_at": "zone-boundary point k = (0.5, 0, 0)", "least_direct_gap_eV": 5.0, "least_direct_gap_at": "near k = (0.05, −0.14, 0.2)", "band_gap_with_spin_orbit_eV": 4.65}, "ground_state": {"method": "r²SCAN+rVV10", "program": "dft", "energy_above_hull_meV_per_atom": 27, "band_gap_eV": 3.71, "magnetic_order": "none"}, "notes_on_the_results": {"notes": ["The gap with spin–orbit coupling is HSE06's, less the 0.01 eV that the coupling takes from the gap in r²SCAN on this structure.", "The remaining notes are on the crystal's structure and ground state.", "The crystal's relaxation moved far from the starting structure."]}, "run_times": {"this_property": ["HSE06 single point with band energies (10 atoms, 36 k-points, bands at 10 k-points): 9 s on 16 vCPUs (Intel Xeon).", "r²SCAN single point (10 atoms, 72 k-points): 6 s on 4 vCPUs (Intel Xeon).", "r²SCAN single point (10 atoms, 288 k-points): 8 s on 16 vCPUs (Intel Xeon).", "r²SCAN single point with band energies (10 atoms, 72 k-points, bands at 230 k-points): 6 s on 16 vCPUs (Intel Xeon).", "r²SCAN single point with band energies, 2 runs (10 atoms, 72 k-points): 8 s (bands at 15 k-points) and 14 s (bands at 97 k-points) on 4 vCPUs (Intel Xeon).", "r²SCAN+SOC single point with band energies (10 atoms, 72 k-points, with a search for the band edges over many further k-points): 15 s on 16 vCPUs (Intel Xeon).", "Together these used 12 vCPU-minutes.", "Of these, the runs added for a study of the band edges with spin–orbit coupling (methods run: r²SCAN, r²SCAN+SOC) used 9.6 vCPU-minutes.", "A calculation may also rest on runs that weren't added for it."]}}